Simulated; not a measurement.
{"formula": "Pb3Bi(PO4)3", "space_group": "Cc", "property": "the band gap in the modified Becke–Johnson potential, a semilocal stand-in for a hybrid", "method": {"name": "the mBJ potential, starting from the crystal as relaxed in r²SCAN", "program": "VASP 6.6.1", "run_in": "mBJ", "in_general": "Tran and Blaha's potential (2009) is made for gaps. It is self-consistent on the ground state's structure and magnetic order, without spin–orbit coupling. In our tests against measured gaps, it erred by 0.2 eV without bias for 29 common s–p semiconductors, where r²SCAN was 0.55 too low. mBJ averaged 0.7 too low for wide-gap insulators, 0.4 for empty d shells and 1.3 for copper(I). Open d shells can be far off. VASP gives the potential and its levels, and our own scripts find the band edges.", "caveats": ["The authors of mBJ fitted its two parameters to the measured band gaps of 23 solids, and this crystal may have been among them.", "The real crystal is cubic, with Pb and Bi mixed on one site. This is an ordered model of it."]}, "structure": {"cell": {"a": 10.427, "b": 14.722, "c": 9.016, "beta": 125.27}, "sites": [["Pb", "4a", 0, 0.0046, 0], ["Pb", "4a", 0.0809, 0.4289, 0.8598], ["Pb", "4a", 0.108, 0.2524, 0.2051], ["Bi", "4a", 0.3319, 0.168, 0.8545], ["P", "4a", 0.2502, 0.3702, 0.6072], ["P", "4a", 0.3135, 0.0618, 0.4823], ["P", "4a", 0.4455, 0.31, 0.2252], ["O", "4a", 0.0451, 0.1255, 0.6933], ["O", "4a", 0.079, 0.3448, 0.4468], ["O", "4a", 0.1569, 0.0768, 0.2985], ["O", "4a", 0.2546, 0.4041, 0.7708], ["O", "4a", 0.2697, 0.3339, 0.0995], ["O", "4a", 0.2885, 0.073, 0.6358], ["O", "4a", 0.305, 0.4453, 0.5376], ["O", "4a", 0.3518, 0.2837, 0.6595], ["O", "4a", 0.3727, 0.0374, -0.0003], ["O", "4a", 0.44, 0.127, 0.5103], ["O", "4a", 0.4686, 0.2116, 0.1837], ["O", "4a", 0.501, 0.3197, 0.4239]], "relaxed_in": "r²SCAN", "starting_structure": "a calculated one from the Materials Project"}, "values": {"band_gap_in_mBJ_in_eV": 5.07, "excess_of_the_least_direct_gap_over_the_band_gap_in_mBJ_in_eV": 0.08}, "notes_on_the_results": {"notes": ["Band gap in mBJ, by VASP, on the structure that r²SCAN gave: 5.07 eV, indirect, from the zone-boundary point k = (1, 0, −0.5) to a point near k = (0.17, 0.37, 0.09). The least direct gap is 5.15 eV, at a point near k = (0.92, 0.07, −0.47). Here k is in the reciprocal axes of the conventional cell.", "The potential's strength c, which follows from the cell's mean of |∇ρ|/ρ, is 1.41. Becke and Johnson's own potential has c = 1.", "Band gap in r²SCAN itself, by our DFT code in the ground state: 4.29 eV, indirect, from the zone-boundary point k = (1, 0, −0.5) to a point near k = (0.08, 0.5, 0.17)."]}, "run_times": {"this_calculation": ["VASP, mBJ ground state and band-edge search (38 atoms, 3×3×3 k-mesh): 48 min on 16 vCPUs (AMD EPYC)."]}}